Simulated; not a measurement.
{"formula": "Cs3B6H12S4Br", "space_group": "P6_3mc", "property": "large polarons", "method": {"name": "r²SCAN, by Fröhlich's model and Feynman's solution of it, from the band masses, the Born charges and the vibrations at Γ", "program": "dft", "known_error": "In our tests on six simple semiconductors and halides, the electrons' coupling lay within 20% of the value that follows from measurements in five (listed by Devreese, arXiv:cond-mat/0004497) and was half of it in CuCl (whose measured phonon we took from memory), and holes, edges of d or f bands and compounds of Pb, Bi or Po weren't tested."}, "notes": ["Spin–orbit coupling is left out. Where an edge is made of the levels of Br, other than s levels, it can change that carrier's mass severalfold, and the other values change with the mass.", "Masses are in electron masses, at the polar phonons' energy from each band edge, and α is the Fröhlich coupling. The model leaves out short-range forces, which can trap a carrier whatever its α.", "Here k is in the reciprocal vectors of the cell that is given.", "The remaining notes are on the crystal's structure and ground state.", "The gap in r²SCAN is typically 20 to 30% too narrow, by our tests."], "values": {"electron_frohlich_coupling": null, "electron_polaron_binding_meV": null, "electron_polaron_mass_m_e": null, "hole_frohlich_coupling": null, "hole_polaron_binding_meV": null, "hole_polaron_mass_m_e": null, "mean_longitudinal_polar_phonon_meV": 15}, "structure": {"cell": {"a": 10.479, "c": 8.735}, "sites": [["Cs", "6c", 0.159, 0.841, 0], ["B", "6c", 0.2349, 0.7651, 0.3727], ["B", "6c", 0.432, 0.568, 0.662], ["H", "6c", 0.4297, 0.5703, 0.8003], ["H", "6c", 0.4939, 0.5061, 0.6113], ["H", "12d", 0.1089, 0.4107, 0.329], ["S", "2b", "1/3", "2/3", 0.2904], ["S", "6c", 0.2311, 0.7689, 0.5925], ["Br", "2a", 0, 0, 0.2528]], "relaxed_in": "r²SCAN", "starting_structure": "a calculated one from the Materials Project"}, "ground_state": {"method": "r²SCAN", "program": "dft", "energy_above_hull_meV_per_atom": 0, "magnetic_order": "none"}, "notes_on_the_results": {"notes": ["ε∞ is 2.94 and ε₀ is 5.50, and 1/ε∞ − 1/ε₀, as a mean over directions, is 0.159. The longitudinal polar modes that screen most lie between 9 and 32 meV. One mean stands for them only roughly.", "Electrons, at a point near k = (0.17, 0, 0.33): the conductivity mass is 2.0, and α uses ⟨√m⟩² = 2.2. Summed over the polar modes, α is 7.59, and with a mean phonon of 15 meV the length √(ħ/2mω) is 10.5 Å. The polaron is bound by 139 meV, and its mass is 100. With the band's anisotropy, the coupling is taken to add to the polaron's mass as α = 8.66 would in a round band. By direction and band, the masses run from about 1.3 to 6.7 or more, so one mass stands for them only roughly. The polaron's binding and mass are unsure, since so strongly coupled a carrier may well trap itself and hop, which a large polaron's model doesn't describe. None of these numbers for the electrons counts as a value, since in r²SCAN another valley at Γ, or a flat stretch of the band, lies within 0.05 eV of their edge, and the model leaves that out.", "Holes, at M: the conductivity mass is 1.1, and α uses ⟨√m⟩² = 7.6, over 2 bands. Summed over the polar modes, α is 14.16, and with a mean phonon of 15 meV the length √(ħ/2mω) is 5.7 Å. The polaron is bound by 370 meV, and its mass is 52. With the band's anisotropy, the coupling is taken to add to the polaron's mass as α = 8.51 would in a round band. The bands' mixing, which is left out, would make the polaron heavier. By direction and band, the masses run from about 1.9 to 99 or more, so one mass stands for them only roughly. The polaron's binding and mass are unsure, since so strongly coupled a carrier may well trap itself and hop, which a large polaron's model doesn't describe. None of these numbers for the holes counts as a value, since in some directions their band turns back short of the energy at which its mass is fitted, which can make the conductivity mass several times too light, and since in r²SCAN another valley at H, or a flat stretch of the band, lies within 0.05 eV of their edge, and the model leaves that out."]}, "run_times": {"this_property": ["r²SCAN DFPT Γ-point phonons, permittivity and Born charges with their ground state (52 atoms, 3×3×3 k-mesh, further k-points of its own for the field's response): 3.8 min on 16 vCPUs (Intel Xeon).", "r²SCAN single point with band energies, 7 runs (52 atoms, 3×3×3 k-mesh): from 9 s (bands at 3 k-points) to 68 s (bands at 204 k-points) on 16 vCPUs, summing to 2.9 min.", "Together these used 1.8 vCPU-hours."]}}